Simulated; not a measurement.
{"title": "On bare wurtzite ZnO(10-10), BBr₃ hands one Br to one Zn atom, while the rest of it bonds to an O atom", "sort": "barrier of a ligand's transfer to an oxide", "process": "A model of a step in thermal atomic layer etching. Materials and reagents are varied systematically, so this pair needn't be a known or workable etch.", "equation": "O* + BBr₃ → O–BBr₂* + Br*", "notation": "A star marks what is bound to the surface. Each gas is the one written molecule, though some would condense or form dimers, as those of Al and Ga do strongly.", "surface": "bare wurtzite ZnO(10-10). The reacting atom is one of the top Zn atoms, chosen for its low coordination. It starts with 3 O as neighbours. Only paths that hand the ligand to that atom were searched.", "series": [{"series": "On oxides, BBr₃ hands one Br to a metal atom, while the rest of it bonds to an O atom", "what_changes": "the surface", "here": "bare wurtzite ZnO(10-10)"}], "method": {"slab": "The slab was cut from the bulk crystal, with 4 bilayers, of which the lowest 2 are held. Its back is bare and relaxed. For this record DFT relaxed all but the 64 held atoms of the slab's 128 (Zn₆₄O₆₄), in a periodic cell of 12.23 by 12.23 Å at 116° (1.34 nm²) that is 25 Å high.", "dft": "Plane-wave PAW DFT, with a cutoff of 540 eV (around which the plane waves fade out), the Γ point alone, Gaussian smearing of 0.02 eV and a dipole correction. Each gas is one molecule in a box, at the same cutoff. Structures were converged on r²SCAN+rVV10's own forces, to 0.03 eV/Å unless a doubt says otherwise, by our optimiser, in which a learned potential only chooses the next point. Each energy is then a single point with a search for lower electronic states, magnetic ones included. The values in HSE06-D3(BJ), rev-vdW-DF2, RPBE and ωB97M-V are such single points on r²SCAN+rVV10's structures, and not those methods' own minima or saddles. RPBE has no dispersion term, so can put a state that dispersion binds, as it does a large adsorbed molecule, far too high.", "search": "Paths were searched with the potential PET-MAD (PET-MAD-S 1.6, learned from r²SCAN without spin), with D3(BJ) added. From 24 choices of reacting atoms it relaxed 196 poses with the bonds half made, tried to climb from 13 of them to saddles, and drove the bonds from 20 other starts, and found 24 paths, repeats included. The choices were of these sorts: B goes to a bridging O of the same Zn atom; B goes to a bridging O that isn't bonded to that Zn atom. One of the lowest paths was then tried in DFT. A lower path, or another reaction altogether, may exist. Any barrier between the gas and the path's start wasn't searched for in DFT.", "zero_point_terms": "They are harmonic, from the vibrations of 10 atoms at and around the reacting bonds, with all the others held."}, "known_errors": ["This sort of step hasn't been checked against measurements on surfaces.", "A search with twice the effort and another seed led DFT to a highest saddle or a product over 0.1 eV lower in 8 of 28 repeated cases (by up to 1.19 eV), and to another sort of outcome in 3. On bare oxides alone, it found a lower one in 4 of 7. A finer k-mesh changed 14 cases' energies by 0.003 eV on average (0.4% of their mean size), and by at most 0.01.", "Molecules and crystals passed our check of the changes between like cases, against measured or tabulated enthalpies, which include the vibrations that these energies lack. r²SCAN+rVV10's mean errors, with their shares of the enthalpies' mean size, were 0.17 eV (5%) for 19 sublimations of halides, 0.10 eV (9%) for 13 gaseous dimers and adducts, 0.31 eV (33%) for 9 gas reactions that each exchange two to four F for Cl (half of it from InF₃ alone) and 0.33 eV (35%) for 4 reactions that form gaseous acetylacetonates. In the first two groups its values mostly lie above the enthalpies. On r²SCAN+rVV10's structures the four shares were 4, 8, 50 and 52% in HSE06-D3(BJ); 11, 10, 39 and 46% in rev-vdW-DF2; 43, 42, 41 and 53% in RPBE; 4, 5, 35 and 24% in ωB97M-V.", "Energies are electronic ones, extrapolated to no smearing, with no zero-point, thermal or entropy terms and no spin–orbit coupling. They hold for this slab and coverage, and the slab's size wasn't varied for this case.", "Products in which the halogen has also taken the site of one of the surface's O weren't sought, so the series leave out the few that turned up. "], "reacting_bonds": {"site_and_mechanism": "B goes to a bridging O of the same Zn atom", "bonds_to_form": ["Br131–Zn115", "B129–O123"], "bonds_to_break": ["B129–Br131"], "bonds_free_to_break_or_stay": ["O123–Zn115"]}, "outcome": "No barrier was found along this path. DFT followed it downhill to the reacted state. It starts 0.39 eV below the reactants apart, with the gas's nearest atom 3.7 Å from one of the surface's.", "values": [{"quantity": "barrier from the path's start to its end", "definition": "No saddle was found, in r²SCAN+rVV10. The other methods didn't test that.", "eV": {"r²SCAN+rVV10": 0.0}}, {"quantity": "reaction energy", "definition": "The energy of the path's end less that of the reactants apart. It's negative where the step releases energy. The product is the minimum in which this path ends, and may not be the lowest.", "eV": {"r²SCAN+rVV10": -3.4, "HSE06-D3(BJ)": -3.56, "rev-vdW-DF2": -3.03, "RPBE": -2.0, "ωB97M-V": -3.57}, "agreement": "The slab's 4 methods with dispersion agree on the sign, and span 0.54 eV, or 16% of r²SCAN+rVV10's value. RPBE, without dispersion, has the same sign as r²SCAN+rVV10.", "zero_point_term_to_add_eV": {"r²SCAN+rVV10": 0.03}}], "notes": ["A separate search over sites and conformers found no product of this equation alone that lies more than 0.05 eV below this path's."], "states": {"about": "All of these are r²SCAN+rVV10's, unless a key names another method. An atom's number is its place in the cell, and a bonded neighbour is any atom within about 1.3 times the sum of the covalent radii, which at a saddle can be a mere contact. Energies count from the surface before the step, with any arriving gas far away. Stiff vibrations are the harmonic ones above 1300 cm⁻¹, of the atoms around the reacting bonds alone. A slab's gap and edges are those of the whole thin slab at its k-points, surface states and underside included, so they aren't the material's own. Where a molecule has no bound empty level, its LUMO is a state of its box. The dipole is the whole cell's, and is positive where its positive end is on top.", "in_order": [{"state": "the surface before the step", "is": "a minimum", "lengths_Å": {"O123–Zn115": 1.84}, "bonded_neighbours_Å": {"Zn115": "O123 1.84, O107 1.91, O110 1.91", "O123": "Zn115 1.84, Zn99 1.91, Zn102 1.91"}, "bader_charges_e": {"Zn115": 1.25, "O123": -1.24}, "gap_eV": {"r²SCAN+rVV10": 1.26, "HSE06-D3(BJ)": 2.55}, "band_edges_from_the_vacuum_eV": {"r²SCAN+rVV10": {"highest_filled": -5.9, "lowest_empty": -4.64}, "HSE06-D3(BJ)": {"highest_filled": -6.71, "lowest_empty": -4.16}}, "dipole_e_Å": -0.02}, {"state": "the arriving gas", "is": "a molecule of BBr₃", "lengths_Å": {"B129–Br131": 1.9}, "bonded_neighbours_Å": {"B129": "Br132 1.90, Br130 1.90, Br131 1.90", "Br131": "B129 1.90"}, "bader_charges_e": {"B129": 1.73, "Br131": -0.58}, "homo_lumo_gap_eV": {"r²SCAN+rVV10": 4.63, "HSE06-D3(BJ)": 5.41}}, {"state": "the path's start", "is": "no minimum, but the point from which DFT's free relaxation began, as the potential's search placed it", "energy_eV": -0.39, "lengths_Å": {"Br131–Zn115": 3.76, "B129–O123": 3.66, "B129–Br131": 1.91, "O123–Zn115": 1.85}}, {"state": "the path's end", "is": "a minimum", "energy_eV": -3.4, "lengths_Å": {"Br131–Zn115": 2.45, "B129–O123": 1.32, "B129–Br131": 3.53, "O123–Zn115": 2.31}, "stiff_vibrations_per_cm": [1360], "bonded_neighbours_Å": {"Zn115": "O110 1.93, O107 1.94, Br131 2.45", "O123": "B129 1.32, Zn99 2.14, Zn102 2.15", "B129": "O123 1.32, Br132 1.93, Br130 1.99", "Br131": "Zn115 2.45, Zn116 2.52"}, "bader_charges_e": {"Zn115": 1.25, "O123": -1.53, "B129": 1.98, "Br131": -0.54, "sum over the atoms from the gas": 0.33}, "gap_eV": {"r²SCAN+rVV10": 1.31, "HSE06-D3(BJ)": 2.6}, "dipole_e_Å": -0.05, "other_bonds_since_the_reactants": "Zn114–Br130 and Zn116–Br131 formed"}]}, "structures": {"about": "Positions in Å of the reacting groups and the atoms that hold them, with the vacuum along +z. The minima and saddles are r²SCAN+rVV10's. The slab is periodic in its plane, so two bonded atoms may be printed a cell apart.", "the path's start": "Zn99 -1.04 8.23 14.52; Zn102 -2.73 5.50 14.52; O107 -3.78 9.93 14.37; O110 -5.47 7.20 14.37; Zn114 0.48 5.39 14.99; Zn115 -3.93 8.14 15.05; Zn116 -2.23 10.88 14.99; O123 -2.39 7.18 15.37; B129 -2.52 7.34 19.02; Br130 -0.68 7.43 19.46; Br131 -3.50 8.94 18.70; Br132 -3.41 5.67 18.94", "the path's end": "Zn99 -1.01 8.31 14.40; Zn102 -2.79 5.39 14.32; O107 -3.75 9.94 14.23; O110 -5.41 7.23 14.48; Zn114 0.45 5.43 15.17; Zn115 -4.35 8.54 15.43; Zn116 -2.37 10.85 15.33; O123 -2.48 7.18 15.47; B129 -2.35 6.73 16.71; Br130 -0.57 6.25 17.45; Br131 -3.65 9.96 17.30; Br132 -3.82 6.39 17.90"}, "run_times": ["search for a molecule's low forms with the learned potential OrbMol-v2 (4 atoms): 11 s on 8 vCPUs (AMD EPYC).", "search for the step's paths with the learned potential PET-MAD and D3(BJ) (132 atoms): 1,243 s on 16 vCPUs (AMD EPYC).", "r²SCAN+rVV10 relaxation, with the learned potential PET-MAD choosing the steps, 7 runs (128 to 132 atoms): 41 to 125 s each on 16 vCPUs (AMD EPYC, Intel Xeon).", "r²SCAN+rVV10 single point, with a search for lower electronic states, 9 runs (128 to 132 atoms): 63 to 374 s each on 16 vCPUs (AMD EPYC, Intel Xeon).", "r²SCAN+rVV10 relaxation of a molecule in the DFT code, with the learned potential PET-MAD choosing the steps (4 atoms): 33 s on 8 vCPUs (AMD EPYC).", "r²SCAN+rVV10 single point of a molecule in the DFT code, with a search for lower electronic states (4 atoms): 36 s on 8 vCPUs (AMD EPYC).", "r²SCAN+rVV10 search for saddles and their ends in the DFT code, with the learned potential PET-MAD choosing the steps (132 atoms): 135 s on 16 vCPUs (AMD EPYC).", "search for the lowest product with the learned potential PET-MAD and D3(BJ) (132 atoms): 356 s on 16 vCPUs (AMD EPYC).", "rev-vdW-DF2 single point of a molecule in the DFT code, with a search for lower electronic states (4 atoms): 14 s on 8 vCPUs (AMD EPYC).", "RPBE single point of a molecule in the DFT code, with a search for lower electronic states (4 atoms): 9 s on 8 vCPUs (AMD EPYC).", "HSE06-D3(BJ) single point of a molecule in the DFT code, with a search for lower electronic states (4 atoms): 16 s on 8 vCPUs (AMD EPYC).", "ωB97M-V single point of a molecule in the DFT code, with a search for lower electronic states (4 atoms): 49 s on 8 vCPUs (AMD EPYC).", "rev-vdW-DF2 single point, with a search for lower electronic states, 2 runs (128 to 132 atoms): 59 to 63 s each on 16 vCPUs (AMD EPYC).", "RPBE single point, with a search for lower electronic states, 2 runs (128 to 132 atoms): 29 to 50 s each on 16 vCPUs (AMD EPYC).", "HSE06-D3(BJ) single point, with a search for lower electronic states, 2 runs (128 to 132 atoms): 14 to 16 s each on one H200.", "ωB97M-V single point, with a search for lower electronic states (128 atoms): 23 s on one H100.", "ωB97M-V single point, with a search for lower electronic states (132 atoms): 24 s on one H200.", "r²SCAN+rVV10 force constants by finite differences in the DFT code, 2 runs (128 to 132 atoms): 264 to 475 s each on 16 vCPUs (AMD EPYC).", "r²SCAN+rVV10 force constants by finite differences in the DFT code (4 atoms): 62 s on 8 vCPUs (AMD EPYC)."]}